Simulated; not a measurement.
{"formula": "Cu6As4S9", "space_group": "P1", "property": "elastic stiffness", "method": {"name": "r²SCAN, from the stresses under strains of about 1% with the atoms relaxed, at 0 K", "program": "dft", "known_error": "In our tests of r²SCAN on semiconductors and insulators without moments, the bulk modulus was typically 6% from the measured one (167 crystals), and the shear modulus 4%, mostly too high (57)."}, "notes": ["The constants are the independent ones, in Voigt's notation, with x along a and y in the plane of a and b.", "The first three moduli are a polycrystal's, as Hill's means of Reuss's and Voigt's bounds, and they give the sound speeds and the Debye temperature. The hydrostatic bulk modulus is a single crystal's, in the limit of zero pressure. The minimum conductivity is Cahill's estimate of what vibrations alone would carry in the same solid fully disordered, at high temperature, and isn't the crystal's.", "An elastically stable crystal can still have unstable vibrations.", "The remaining notes are on the crystal's structure and ground state.", "r²SCAN puts Cu's and Ag's filled d levels too high, so such a compound's gap is typically 0.6 to 1.1 eV too narrow, and can close."], "structure": {"cell": {"a": 9.078, "b": 9.07, "c": 9.829, "alpha": 90.11, "beta": 107.75, "gamma": 109.44}, "sites": [["Cu", "1a", 0, 0, 0], ["Cu", "1a", 0.0441, 0.3502, 0.8063], ["Cu", "1a", 0.1327, 0.0503, 0.3971], ["Cu", "1a", 0.3369, 0.4508, 0.5994], ["Cu", "1a", 0.378, 0.7764, 0.4043], ["Cu", "1a", 0.4468, 0.143, 0.1904], ["Cu", "1a", 0.4979, 0.4978, 0.9969], ["Cu", "1a", 0.5759, 0.1692, 0.6014], ["Cu", "1a", 0.647, 0.5259, 0.3848], ["Cu", "1a", 0.6911, 0.9051, 0.1918], ["Cu", "1a", 0.8043, 0.5962, 0.8066], ["Cu", "1a", 0.8518, 0.9369, 0.6099], ["As", "1a", 0.091, 0.6983, 0.6134], ["As", "1a", 0.1764, 0.3894, 0.2177], ["As", "1a", 0.2558, 0.7536, 0.999], ["As", "1a", 0.2811, 0.0657, 0.7817], ["As", "1a", 0.5095, 0.8319, 0.7843], ["As", "1a", 0.756, 0.2549, 1.0007], ["As", "1a", 0.8713, 0.2854, 0.3738], ["As", "1a", 0.9286, 0.6106, 0.2052], ["S", "1a", 0.054, 0.1022, 0.8004], ["S", "1a", 0.0816, 0.4387, 0.5982], ["S", "1a", 0.1313, 0.7963, 0.3941], ["S", "1a", 0.2015, 0.1509, 0.2019], ["S", "1a", 0.2493, 0.4914, 1.0094], ["S", "1a", 0.3359, 0.1976, 0.6002], ["S", "1a", 0.4014, 0.5328, 0.3963], ["S", "1a", 0.4363, 0.8856, 0.2058], ["S", "1a", 0.4889, 0.2433, 0.9887], ["S", "1a", 0.549, 0.5988, 0.7955], ["S", "1a", 0.5932, 0.9258, 0.5995], ["S", "1a", 0.6343, 0.2735, 0.4048], ["S", "1a", 0.6999, 0.6543, 0.1972], ["S", "1a", 0.7409, 0.9893, 0.9866], ["S", "1a", 0.7831, 0.3352, 0.7942], ["S", "1a", 0.8367, 0.6815, 0.5946], ["S", "1a", 0.8799, 0.0429, 0.4027], ["S", "1a", 0.9964, 0.7473, 0.0107]], "relaxed_in": "r²SCAN", "starting_structure": "a measured one from the Crystallography Open Database"}, "values": {"bulk_modulus_GPa": 65.2, "shear_modulus_GPa": 29.4, "young_modulus_GPa": 76.7, "poisson_ratio": 0.3, "elastically_stable": true, "elastic_constants_GPa": {"C11": 119, "C12": 38.2, "C13": 39.6, "C22": 112, "C23": 46.4, "C33": 107, "C44": 32.2, "C55": 26.0, "C66": 26.7, "C14": -0.3, "C15": -0.6, "C16": 0.0, "C24": 0.8, "C25": 0.2, "C26": -9.5, "C34": -0.2, "C35": -0.4, "C36": 9.5, "C45": 9.7, "C46": -0.6, "C56": -0.4}, "density_g_per_cm3": 4.46, "hydrostatic_bulk_modulus_GPa": 65.2, "bulk_modulus_bounds_GPa": [65.2, 65.2], "shear_modulus_bounds_GPa": [27.6, 31.2], "universal_anisotropy_index": 0.66, "bulk_over_shear_modulus": 2.21, "young_moduli_along_x_y_z_GPa": [99.8, 81.0, 76.2], "linear_compressibilities_along_x_y_z_per_TPa": [5.01, 5.01, 5.33], "longitudinal_sound_speed_km_per_s": 4.84, "transverse_sound_speed_km_per_s": 2.57, "mean_sound_speed_km_per_s": 2.87, "debye_temperature_K": 320, "minimum_lattice_thermal_conductivity_W_per_m_K": 0.78}, "measured": ["Measured: density 4.46 g/cm³ (sinnerite, synthetic, calculated from cell, X-ray cell)."], "ground_state": {"method": "r²SCAN", "program": "dft", "energy_above_hull_meV_per_atom": 32, "magnetic_order": "none"}, "run_times": {"this_property": ["r²SCAN relaxation in a fixed cell for the elastic constants, 13 runs (38 atoms, 80 k-points): from 2.6 min (3 steps) to 7.0 min (6 steps) on 16 vCPUs (AMD EPYC), summing to 59 min."]}}